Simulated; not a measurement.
{"formula": "ScMg2Al", "space_group": "Cmcm", "property": "orbital make-up of the electronic states", "method": {"name": "r²SCAN, with Löwdin's projections of the states", "program": "our DFT code", "known_error": "In our tests on 61 crystals, our DFT code and VASP agreed within 0.05 eV on a centre and 1 point on a share nine times in ten, but another choice of orbitals often changes a share by 10 to 60% of itself, and typically moves a centre by 0.1 eV, or by 0.3 for an early metal's d and 0.7 for a metal's p."}, "notes": ["Our DFT code projects the states on free atoms' orbitals, made orthogonal by Löwdin's method, and our own script averages over energy, so counts and shares are approximate.", "A shell's centre is the mean energy of the middle 80% of its filled states, over all its element's atoms, and its marks are the means around their 10% and 90% points. Its count includes its share of the bonds, so a formally empty shell has one too.", "Energies are from the Fermi level, and states are counted down to −17 eV. A shell may have gaps between its marks, so its centre is a mean and needn't be a level. Weight in a distant band can pull a mark far out, and the centre too.", "Densities of states are of both spins, and are converged to about 5%, except beside narrow peaks and in dips. Those at the Fermi level are averaged over about 0.1 eV, so beside a steep edge they take in its tail.", "The rest of the states lies in shells that aren't named, such as most elements' outer s, or in no orbital, as between the atoms. Most metals' empty p shells aren't projected on, so their neighbours' counts and shares take in part of that weight.", "The d shell of Sc is wide enough to take in part of the neighbours' states, so its weight in the filled states and at the Fermi level can be too high."], "values": {"filled_shells": {"Sc 3d": {"electrons_per_atom": 2.2, "centre_eV": -1.28, "lower_mark_eV": -3.6, "upper_mark_eV": -0.2}, "Al 3p": {"electrons_per_atom": 3.3, "centre_eV": -2.17, "lower_mark_eV": -4.6, "upper_mark_eV": -0.6}}, "states_at_the_fermi_level_per_eV_per_atom": 0.57, "mean_states_per_eV_per_atom_in_ranges_from_the_fermi_level": {"−1.5 to 0 eV": 0.56, "−0.3 to 0 eV": 0.52, "0 to 0.3 eV": 0.44, "0 to 1.5 eV": 0.59}, "shares_at_the_fermi_level_percent": {"Sc 3d": 56, "Al 3p": 16, "the rest": 28}, "states_at_the_fermi_level_per_eV_per_atom_of_its_element": {"Sc 3d": 1.28, "Al 3p": 0.36}}, "structure": {"cell": {"a": 6.061, "b": 11.093, "c": 4.861}, "sites": [["Sc", "4c", 0, 0.1788, 0.25], ["Mg", "8g", 0.2487, 0.4219, 0.25], ["Al", "4c", 0, 0.6695, 0.25]], "relaxed_in": "r²SCAN", "starting_structure": "a calculated one from the Open Quantum Materials Database"}, "ground_state": {"method": "r²SCAN", "program": "our DFT code", "energy_above_hull_meV_per_atom": 41, "magnetic_order": "none"}, "notes_on_the_results": {"notes": ["Within 1.5 eV of the Fermi level the density of states, per eV and atom and averaged over about 0.1 eV, is highest (0.88) at +1.35 eV. Within 1.5 eV of the Fermi level it is lowest (0.39) at −0.30 eV."]}, "run_times": {"this_property": ["Our DFT code, r²SCAN single point with density of states (8 atoms, 7×7×7 k-mesh, 2,366-point k-mesh for the density of states): 16 s on 16 vCPUs (AMD EPYC)."]}}